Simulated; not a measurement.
{"formula": "LiH2AsO4", "space_group": "Pna2_1", "property": "Bader charges", "method": {"name": "r²SCAN, with Bader's analysis of the density", "program": "our DFT code", "known_error": "In our tests on over 100 crystals, our DFT code's and VASP's mean charges of an element differed by 0.01 e in the median, and by about 0.3 e at most, in perchlorates, where our DFT code's match a calculation with all the electrons."}, "notes": ["Sites are numbered by element in the order of the structure's list, and are given only where an element's atoms differ by 0.05 e or more.", "A Bader charge is not an oxidation state: in a salt it's usually smaller, and in an alloy it also counts how the atoms share the space.", "Our own script averages the atoms' charges, and gives any maximum of the density on a bond between two like atoms of a non-metal or metalloid to those atoms.", "The remaining notes are on the crystal's structure and ground state.", "The gap in r²SCAN is typically 20 to 30% too narrow, by our tests."], "values": {"mean_charges_e": {"Li": 0.91, "H": 0.67, "As": 2.84, "O": -1.27}, "charges_of_unlike_sites_e": {"O1": -1.27, "O2": -1.28, "O3": -1.23, "O4": -1.3}, "mean_basin_volumes_Å3": {"Li": 3.1, "H": 1.4, "As": 8.0, "O": 18.5}}, "structure": {"cell": {"a": 6.401, "b": 7.711, "c": 7.308}, "sites": [["Li", "4a", 0.0182, 0.2148, 0], ["H", "4a", 0.016, 0.8786, 0.0574], ["H", "4a", 0.0168, 0.3633, 0.3276], ["As", "4a", 0.1976, 0.5799, 0.1739], ["O", "4a", 0.0596, 0.0114, 0.5971], ["O", "4a", 0.0785, 0.3808, 0.2001], ["O", "4a", 0.0778, 0.691, 0.0097], ["O", "4a", 0.2191, 0.6864, 0.3694]], "relaxed_in": "r²SCAN", "starting_structure": "a measured one from the Crystallography Open Database"}, "ground_state": {"method": "r²SCAN", "program": "our DFT code", "energy_above_hull_meV_per_atom": 5, "magnetic_order": "none"}, "notes_on_the_results": {"notes": ["The basins leave out 3% of the cell, where the density is under 0.001 electrons per bohr³."]}, "run_times": {"this_property": ["Our DFT code, r²SCAN single point with Bader charges (32 atoms, 120 k-points): 22 s on 16 vCPUs (AMD EPYC)."]}}